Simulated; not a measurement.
{"formula": "MgHgSe2", "space_group": "P3m1", "property": "Seebeck coefficient against doping and temperature", "of": {"carriers": "electrons"}, "method": {"name": "Boltzmann equation at a constant relaxation time, on r²SCAN's bands with spin–orbit coupling and without rVV10", "program": "The DFT code and BoltzTraP2 26.3.1", "known_error": "In our tests on 18 doped crystals with gaps under 1 eV in r²SCAN, it missed 76 measured coefficients by 24 μV/K in the median, and nine in ten by under 100."}, "notes": ["BoltzTraP2 interpolated the bands from 145 k-points that symmetry leaves distinct, and misses further points near the edges by about 1 meV.", "Each mass is that of one parabolic band with as many electrons and the same conductivity or Seebeck coefficient. Those are of the electrons alone, and count the undoped crystal's own among them.", "The values without an axis are for grains of all orientations side by side.", "While one sign of carrier conducts, the coefficient depends on how the relaxation time changes with energy, and not on its length. The second set of values has scattering in proportion to the density of states, which in doped crystals missed measurements by more, nearly always falling short, and sometimes had the wrong sign.", "The highest power factor is sought among the dopings of 10¹⁷ to 10²¹ per cm³ that give the coefficient the carriers' own sign, and leave the Fermi level within 0.5 eV of the gap.", "Doping only moves the Fermi level in the static crystal's bands, which is crude at 10²¹ per cm³. Phonon drag and polarons are left out, and whether the crystal can be so doped or so heated isn't calculated.", "The remaining notes are on the crystal's structure and ground state.", "Without spin–orbit coupling, a narrow gap in r²SCAN+rVV10 of a compound of Sb, Te, Hg or Tl can be too wide as well as too narrow."], "caution": "Some of these results are doubtful; see the notes after them.", "structure": {"cell": {"a": 4.279, "c": 6.94}, "sites": [["Mg", "1a", 0, 0, 0], ["Hg", "1b", "1/3", "2/3", 0.4892], ["Se", "1a", 0, 0, 0.6283], ["Se", "1b", "1/3", "2/3", 0.106]], "relaxed_in": "r²SCAN+rVV10", "starting_structure": "a calculated one from the Open Quantum Materials Database"}, "values": {"net_doping_per_cm3": [1e+18, 1e+19, 1e+20, 1e+21], "seebeck_coefficient_microvolt_per_K": {"300 K": [-196, -64, null, null], "600 K": [-286, -122, null, null], "900 K": [-309, -168, null, null]}, "seebeck_coefficient_with_scattering_by_density_of_states_microvolt_per_K": {"300 K": [-144, -29, null, null], "600 K": [-224, -66, null, null], "900 K": [-261, -102, null, null]}, "seebeck_coefficient_by_axis_microvolt_per_K": {"a": {"300 K": [-195, -64, null, null], "600 K": [-286, -121, null, null], "900 K": [-302, -167, null, null]}, "c": {"300 K": [-197, -66, null, null], "600 K": [-289, -124, null, null], "900 K": [-327, -171, null, null]}}, "conductivity_over_relaxation_time_1e18_per_ohm_m_s": {"300 K": [0.28, 2.3, null, null], "600 K": [0.25, 2.2, null, null], "900 K": [0.27, 2.0, null, null]}, "conductivity_over_relaxation_time_by_axis_1e18_per_ohm_m_s": {"a": {"300 K": [0.31, 2.6, null, null], "600 K": [0.28, 2.4, null, null], "900 K": [0.3, 2.2, null, null]}, "c": {"300 K": [0.21, 1.7, null, null], "600 K": [0.18, 1.6, null, null], "900 K": [0.2, 1.5, null, null]}}, "undoped_seebeck_coefficient_microvolt_per_K": {"600 K": -426, "900 K": -285}, "undoped_seebeck_coefficient_with_scattering_by_density_of_states_microvolt_per_K": {"600 K": -510, "900 K": -331}, "undoped_seebeck_coefficient_by_axis_microvolt_per_K": {"a": {"600 K": -395, "900 K": -260}, "c": {"600 K": -531, "900 K": -368}}, "undoped_conductivity_over_relaxation_time_1e18_per_ohm_m_s": {"600 K": 0.009, "900 K": 0.13}, "undoped_conductivity_over_relaxation_time_by_axis_1e18_per_ohm_m_s": {"a": {"600 K": 0.01, "900 K": 0.14}, "c": {"600 K": 0.0063, "900 K": 0.088}}, "undoped_carriers_of_each_sign_per_cm3": {"600 K": 3.2e+16, "900 K": 5.1e+17}, "fermi_level_above_the_conduction_band_bottom_eV": {"300 K": [0.02, 0.16, null, null], "600 K": [-0.03, 0.14, null, null], "900 K": [-0.1, 0.11, null, null]}, "conductivity_mass_in_electron_masses": {"300 K": [0.1, 0.12, null, null], "600 K": [0.11, 0.13, null, null], "900 K": [0.13, 0.14, null, null]}, "seebeck_mass_in_electron_masses": {"300 K": [0.092, 0.1, null, null], "600 K": [0.099, 0.11, null, null], "900 K": [0.11, 0.11, null, null]}, "highest_power_factor_over_relaxation_time_1e10_W_per_m_K2_s": {"300 K": 1.2, "600 K": 3.2, "900 K": 5.9}, "doping_at_that_power_factor_per_cm3": {"300 K": 2e+18, "600 K": 8e+18, "900 K": 2e+19}, "seebeck_coefficient_at_that_power_factor_microvolt_per_K": {"300 K": -137, "600 K": -135, "900 K": -131}, "gap_of_these_bands_eV": 0.62}, "ground_state": {"method": "r²SCAN+rVV10", "program": "dft", "energy_above_hull_meV_per_atom": 38, "magnetic_order": "none"}, "notes_on_the_results": {"notes": ["The undoped crystal's own electrons and holes change the coefficient by 10 μV/K or more up to 10¹⁸ per cm³ at 900 K, and the second set's often at heavier doping and lower temperature too. Those values hang on the gap, and on giving electrons and holes the same relaxation time. r²SCAN usually makes a gap too narrow. HSE06 gives these bands a gap of 1.03 eV.", "The bands have a gap of 0.62 eV, against a gap of 0.71 eV without spin–orbit coupling.", "Within 0.3 eV of their bottom, the conduction bands have minima at Γ (one valley).", "The undoped values hang on the gap, and the coefficient above all on the assumption that electrons and holes have the same relaxation time. At 600 K they hold only for a perfect crystal, since a real one's defects can outnumber so few carriers. At 300 K the gap is too wide for the sums to give them.", "A null Seebeck coefficient at one doping is where the Fermi level would lie over 0.5 eV beyond the gap, which wasn't calculated."]}, "run_times": {"this_property": ["r²SCAN single point, 2 runs (4 atoms): 5 s (108 k-points) and 10 s (450 k-points) on 4 vCPUs (AMD EPYC).", "r²SCAN single point with band energies, 2 runs (4 atoms, 243 k-points): 5 s (bands at 4 k-points) and 13 s (bands at 173 k-points) on 4 vCPUs (AMD EPYC).", "r²SCAN+SOC single point with band energies, 2 runs (4 atoms, 240 k-points): 9 s (bands at 54 k-points) and 12 s (bands at 56 k-points) on 16 vCPUs (AMD EPYC).", "r²SCAN+SOC single point with band energies, 2 runs (4 atoms, 240 k-points): 15 s (bands at 18 k-points) and 19 s (bands at 41 k-points) on 4 vCPUs (AMD EPYC).", "BoltzTraP2, band interpolation and Boltzmann transport (4 atoms, 8 bands, 145 irreducible k-points): 15 s on 4 vCPUs (AMD EPYC).", "BoltzTraP2, band interpolation and search for valleys (4 atoms, 8 bands, 145 irreducible k-points): 16 s on 4 vCPUs (AMD EPYC).", "Together these used 12 vCPU-minutes."]}}